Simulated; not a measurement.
{"formula": "MnOF2", "space_group": "P2_1/c", "property": "band gap and magnetic moments under pressure", "method": {"name": "r²SCAN+U (U = 1.7 eV on Mn), from cells of slightly less and more volume with the shape and atoms relaxed, at 0 K", "program": "dft", "known_error": "In our tests of r²SCAN on nine mostly stiff crystals without moments, the gap's dE/d ln V was on average 1.0 eV from the measured one and its dE/dP 7 meV per GPa, though a soft crystal's error per GPa can be many times that, and those tests say nothing of a magnet's slopes."}, "notes": ["The remaining notes are on the crystal's structure and ground state.", "A non-collinear magnetic order, of which none was calculated, may be lower.", "In our tests on five chlorides and bromides, the gap in r²SCAN with a U was up to 1.5 eV too narrow. We have tested no fluoride, whose gap may be several eV too narrow.", "r²SCAN+U can choose the wrong magnetic order, or give one to a crystal that really has none."], "caution": "Some of these results are doubtful; see the notes after them.", "structure": {"cell": {"a": 7.687, "b": 4.801, "c": 5.83, "beta": 102.13}, "sites": [["Mn", "4e", 0.1781, 0.0148, 0.3881], ["O", "4e", 0.4457, 0.5958, 1.0032], ["F", "4e", 0.0842, 0.6603, 0.1784], ["F", "4e", 0.2461, 0.1527, 0.0972]], "relaxed_in": "r²SCAN+U (U = 1.7 eV on Mn)", "starting_structure": "a calculated one from the Alexandria database"}, "values": {"gap_slope_with_pressure_meV_per_GPa": null, "gap_slope_with_log_volume_eV": null, "least_direct_gap_slope_with_log_volume_eV": null, "hydrostatic_bulk_modulus_GPa": 33.1}, "ground_state": {"method": "r²SCAN+U", "program": "dft", "energy_above_hull_meV_per_atom": 124, "band_gap_eV": 0.22, "magnetic_order": "ferromagnetic"}, "notes_on_the_results": {"notes": ["With 1% less and more volume (steps of 0.01 in ln V), and the shape and atoms relaxed, in the same magnetic order, the pressure changes by +0.33 and −0.34 GPa, which is a bulk modulus of 33.1 GPa. Each 1% of volume changes a by 0.16%, b by 0.76% and c by 0.12%, and the angles too.", "The r²SCAN+U gap changes by +12 meV when squeezed and by −7 meV when stretched. Those make no single slope. The squeezed side alone gives a dE/d ln V of −1.17 eV and the stretched side −0.71, and neither counts as a result.", "The least direct gap changes by +12 meV when squeezed and by −7 meV when stretched. Those make no single slope. The squeezed side alone gives a dE/d ln V of −1.17 eV and the stretched side −0.71, and neither counts as a result.", "The integral of the spin density's size, which is 1.37 μB per atom, changes by −0.18% when squeezed and by +0.18% when stretched, so d ln m/d ln V is 0.18. The net moment doesn't change.", "The remaining notes are on the crystal's structure and ground state.", "The crystal holds O₂ or O₃ units that are hardly reduced. They gain from oxygen's fitted energy without having reacted, so it looks more stable than it is."]}, "run_times": {"this_property": ["r²SCAN+U relaxation in a fixed cell, 9 runs (16 atoms, 200 k-points, spin-polarised): from 23 s (1 step) to 89 s (6 steps) on 16 vCPUs, summing to 6.6 min.", "r²SCAN+U single point with band energies, 3 runs (16 atoms, 200 k-points, spin-polarised): from 24 s to 28 s (both of those: bands at 198 k-points) on 16 vCPUs (AMD EPYC), summing to 76 s.", "Together these used 2.1 vCPU-hours."]}}